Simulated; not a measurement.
{"formula": "KAsSe2", "space_group": "Cc", "property": "relaxed structure and ground state", "method": {"name": "BLYP", "program": "dft", "in_general": "The crystal is relaxed with density functional theory in a plane-wave PAW code, using BLYP, a GGA functional, with spin. DFT starts from a learned potential's guess (PET-MAD or PET-OMat) where that lies near the starting structure, and from the starting structure too where the guess goes far. A few collinear magnetic orders are tried wherever a moment survives, and the relaxation keeps the starting symmetry unless such an order lowers it. All this is at 0 K, for perfectly ordered crystals, without zero-point energy, spin–orbit coupling, a Hubbard U or long-range dispersion forces.", "caveats": ["It is sometimes given in P1, a subgroup of this structure's Cc."]}, "structure": {"cell": {"a": 8.135, "b": 11.768, "c": 13.275, "beta": 107.52}, "sites": [["K", "4a", 0, -0.0059, 0], ["K", "4a", 0.0613, 0.2784, 0.7555], ["As", "4a", 0.0022, 0.4178, 0.4466], ["As", "4a", 0.0795, 0.3633, 0.1799], ["Se", "4a", 0.3138, 0.492, 0.2177], ["Se", "4a", 0.3219, 0.2135, -0.0033], ["Se", "4a", 0.355, 0.0466, 0.7527], ["Se", "4a", 0.4037, 0.1089, 0.4898]], "relaxed_in": "BLYP", "starting_structure": "a calculated one from the Materials Project", "before_relaxation": {"space_group": "Cc", "cell": {"a": 7.836, "b": 10.796, "c": 12.763, "beta": 107.81}, "sites": [["K", "4a", 0, 0.014, 0], ["K", "4a", 0.0596, 0.2744, 0.7615], ["As", "4a", 0.0119, 0.4261, 0.4442], ["As", "4a", 0.0746, 0.3511, 0.1783], ["Se", "4a", 0.3071, 0.4932, 0.2112], ["Se", "4a", 0.3431, 0.2189, 0.0012], ["Se", "4a", 0.3488, 0.0459, 0.7471], ["Se", "4a", 0.3921, 0.1241, 0.4842]]}}, "values": {"volume_Å3_per_atom": 37.87, "density_g_per_cm3": 2.98, "formation_energy_eV_per_atom": -0.665, "band_gap_eV": 1.52, "least_direct_gap_eV": 1.6, "magnetic_order": "none"}, "measured": ["Measured at an unlisted temperature: a = 7.750 Å, b = 10.576 Å, c = 12.627 Å and β = 107.87° (Sheldrick and Häusler, Zeitschrift für anorganische und allgemeine Chemie 561, 139, 1988; COD 1540955). The relaxed volume is 23.0% larger. In the measured cell, the relaxed fractional coordinates put every atom within 0.27 Å of its measured place. One K atom's 2 nearest As in the measured crystal lie at a mean of 3.87 Å, and in the relaxed one the same atoms lie at a mean of 4.47 Å. One K atom's nearest K in the measured crystal lies at 4.19 Å, and in the relaxed one those two lie 4.79 Å apart. Either the calculation or the measurement may be at fault, since published coordinates are often much less sure than the cell."], "notes_on_the_results": {"notes": ["Relaxed KAsSe₂: space group Cc, 16 atoms in the primitive cell, 37.87 Å³ per atom, 2.98 g/cm³", "Neighbours: K1 has 6 Se at 3.54 to 3.74 Å and 1 As at 4.03 Å [1 more As at 4.47 Å]. K2 has 7 Se at 3.35 to 3.93 Å and 1 As at 4.10 Å [3 more As at 4.31 to 4.38 Å]. As1 and As2 have 3 Se at 2.36 to 2.54 Å and 1 K at 4.03 to 4.10 Å. Se1 and Se2 have 1 As at 2.36 to 2.37 Å and 4 K at 3.35 to 3.72 Å. Se3 has 2 As at 2.52 and 2.54 Å (98° apart) and 3 K (1 at 3.57, 1 at 3.63 and 1 at 3.74 Å). Se4 has 2 As at 2.51 and 2.52 Å (103° apart) and 2 K at 3.54 and 3.93 Å.", "Formation energy: −0.665 eV per atom, from bcc K (space group Im-3m), grey As (space group R-3m) and trigonal Se (space group P3_121).", "Magnetism: no moments survive from a start with parallel spins.", "Band gap (BLYP): 1.52 eV, indirect, from a point near k = (0, 0.32, 0) to the zone-boundary point k = (0, 1, 0). The least direct gap is 1.60 eV, at the zone-boundary point k = (0, 1, 0). Here k is in the reciprocal axes of the conventional cell."]}, "run_times": {"this_calculation": ["The learned potential PET-MAD, first guess at the structure, which DFT may not use (16 atoms): 12 s on 4 vCPUs (Intel Xeon).", "BLYP single point (16 atoms, 24 k-points, spin-polarised): 37 s on 4 vCPUs (Intel Xeon).", "BLYP relaxation, 2 runs (16 atoms): 46 s (18 k-points, 6 steps) and 65 s (24 k-points, 10 steps) on 4 vCPUs (Intel Xeon).", "BLYP relaxation (16 atoms, 75 k-points, 2 steps): 11 s on 16 vCPUs (AMD EPYC).", "BLYP single point with band energies (16 atoms, 18 k-points, bands at 53 k-points): 14 s on 16 vCPUs (AMD EPYC).", "BLYP single point with band energies, 2 runs (16 atoms, 18 k-points): 21 s (bands at 15 k-points) and 26 s (bands at 18 k-points) on 4 vCPUs (AMD EPYC).", "Together these used 20 vCPU-minutes."]}}